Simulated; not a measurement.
{"material": "Bi(0001) on BN(0001) (layered boron nitride structure)", "family": "metal films on covalent crystals", "design": {"metal": "Bi(0001)", "substrate": "hBN(0001)"}, "interface": "Bi(0001) on BN(0001) (layered boron nitride structure)", "metal_structure": "α-arsenic", "model": "A clean film on a clean face, at 0 K. It is strained to a common cell with at least six of its atoms to a layer, and never to a smaller one or a multiple of that, even where the two lattices match, so it usually meets the face at many different sites. The work of adhesion is the work to part them, or twice the metal's surface energy if that is less. The contact angle follows from it by the Young–Dupré equation.", "method": "r²SCAN+rVV10 with PAW at 450 eV, in the DFT code. The learned potential PET-MAD searched for the face's reconstruction and the film's placing, and DFT relaxed the lowest that it found, with the ceramic's lower half held and the film's outer layers rigid. There is no dipole correction. Each material's crystal and surface energy, and an insulator's band edges, were calculated once beforehand, and aren't among this design's timed runs.", "check_against_measurements": {"summary": "This method failed its check. The work of adhesion was compared with published wetting, mostly read at second hand. Nearly all is of liquid drops, whose works were divided by 0.78, the median ratio of the liquids' measured tensions to the calculated surface energies. On 27 pairs, changes were 0.65 J/m² off, where 0.45 was allowed and predicting none gives 0.61, and the values were 0.7 J/m² too high on average, perhaps because the measured faces were oxidised. Changes of metal on one crystal were 0.44 off, against 0.70, and changes of crystal 0.92, against 0.36. The angle was not scored, and the height and the barrier are unchecked. Only six of the listed crystals were compared, and no film of Sb, Bi or a compound.", "properties": {}}, "warnings": ["There is no spin–orbit coupling, which weakens the bonds of metallic bismuth, and lowers the conduction edge of a compound of lead or bismuth."], "work_of_adhesion_J_per_m2": 0.27, "work_to_part_J_per_m2": 0.27, "work_to_part_before_sides_relax_J_per_m2": 0.27, "work_to_part_by_PET_MAD_J_per_m2": 0.11, "given_back_as_sides_relax_J_per_m2": {"film": 0.0, "ceramic": 0.01}, "contact_angle_degrees": 98, "metal_surface_energy_J_per_m2": 0.31, "ceramic_surface_energy_mean_of_both_faces_J_per_m2": 0.2, "first_layer_above_highest_ceramic_atom_angstrom": 3.69, "first_layer_to_nearest_ceramic_atom": {"Bi–B": {"least_angstrom": 3.71, "mean_angstrom": 3.78, "film_atoms": 6, "film_atoms_near_the_least": 6, "near_means_within_angstrom": 0.35}, "Bi–N": {"least_angstrom": 3.84, "mean_angstrom": 3.88, "film_atoms": 6, "film_atoms_near_the_least": 6, "near_means_within_angstrom": 0.35}}, "in_the_top_angstrom_of_a_cell_of_the_bare_face": "1 N and 1 B", "area_angstrom2": 102.9, "film_principal_strains": [0.039, -0.0675], "angle_as_laid_between_film_shortest_in_plane_bond_and_face_shortest_repeat_degrees": 24.5, "k_mesh": [6, 1, 1], "electron_barrier_with_HSE06_edges_eV": 2.99, "ceramic_HSE06_gap_on_its_mesh_eV": 5.73, "barrier_range_over_the_middle_atoms_eV": 0.04, "barrier_definition": "The bulk's HSE06 conduction edge, lined up on the electrostatic potential at the slab's middle atoms, less the slab's r²SCAN+rVV10 Fermi level. The range is the span of those atoms' line-ups. That span is between single sites of a thin, relaxed slab, and isn't the mean's error. In 173 test designs the innermost atoms alone moved the mean by at most about 0.25 eV.", "bulk_HSE06_and_r2SCAN_edges_seconds_on_16_CPUs": 17, "crystals": ["Bi is indexed in R-3m, with a = 4.521 Å, c = 12.034 Å, as DFT relaxed it. It started from the Crystallography Open Database's entry 9009658, which PET-MAD relaxed first."], "structure_relaxed_by_PET_MAD": {"cell_angstrom": [[-0.0, 4.331, 0.0], [-23.755, -2.166, 0.0], [0.0, 0.0, 35.213]], "elements": ["B", "B", "B", "B", "B", "B", "B", "B", "B", "B", "B", "B", "B", "B", "B", "B", "B", "B", "B", "N", "N", "N", "N", "N", "N", "N", "N", "N", "N", "N", "N", "N", "N", "N", "N", "N", "N", "N", "B", "B", "B", "B", "B", "B", "B", "B", "B", "B", "B", "B", "B", "B", "B", "B", "B", "B", "B", "N", "N", "N", "N", "N", "N", "N", "N", "N", "N", "N", "N", "N", "N", "N", "N", "N", "N", "N", "B", "B", "B", "B", "B", "B", "B", "B", "B", "B", "B", "B", "B", "B", "B", "B", "B", "B", "B", "N", "N", "N", "N", "N", "N", "N", "N", "N", "N", "N", "N", "N", "N", "N", "N", "N", "N", "N", "B", "B", "B", "B", "B", "B", "B", "B", "B", "B", "B", "B", "B", "B", "B", "B", "B", "B", "B", "N", "N", "N", "N", "N", "N", "N", "N", "N", "N", "N", "N", "N", "N", "N", "N", "N", "N", "N", "Bi", "Bi", "Bi", "Bi", "Bi", "Bi", "Bi", "Bi", "Bi", "Bi", "Bi", "Bi", "Bi", "Bi", "Bi", "Bi", "Bi", "Bi", "Bi", "Bi", "Bi", "Bi", "Bi", "Bi", "Bi", "Bi", "Bi", "Bi", "Bi", "Bi", "Bi", "Bi", "Bi", "Bi", "Bi", "Bi"], "positions_angstrom": [[-21.244, 0.726, 5.502], [-18.744, 0.726, 5.502], [-19.994, -1.439, 5.502], [-16.243, 0.726, 5.502], [-17.493, -1.439, 5.502], [-13.743, 0.726, 5.502], [-14.993, 2.892, 5.502], [-11.242, 0.726, 5.502], [-12.492, 2.892, 5.502], [-8.742, 0.726, 5.502], [-9.992, 2.892, 5.502], [-6.241, 0.726, 5.502], [-7.491, 2.892, 5.502], [-3.741, 0.726, 5.502], [-4.991, 2.892, 5.502], [-1.24, 0.726, 5.502], [-2.49, 2.892, 5.502], [-22.494, -1.439, 5.502], [-23.745, 0.726, 5.502], [-22.494, 1.448, 5.5], [-19.994, 1.448, 5.5], [-21.244, -0.718, 5.5], [-17.493, 1.448, 5.5], [-18.744, -0.718, 5.5], [-14.993, 1.448, 5.5], [-16.243, -0.718, 5.5], [-12.492, 1.448, 5.5], [-13.743, -0.718, 5.5], [-9.992, 1.448, 5.5], [-11.242, -0.718, 5.5], [-7.491, 1.448, 5.5], [-8.742, -0.718, 5.5], [-4.991, 1.448, 5.5], [-6.241, 3.614, 5.5], [-2.49, 1.448, 5.5], [-3.741, 3.614, 5.5], [-23.745, -0.718, 5.5], [-1.24, 3.614, 5.5], [-22.505, 1.444, 8.813], [-20.004, 1.444, 8.813], [-21.254, -0.722, 8.813], [-17.504, 1.444, 8.813], [-18.754, -0.722, 8.813], [-15.003, 1.444, 8.813], [-16.253, -0.722, 8.813], [-12.502, 1.444, 8.813], [-13.753, -0.722, 8.813], [-10.002, 1.444, 8.813], [-11.252, -0.722, 8.813], [-7.502, 1.444, 8.813], [-8.752, -0.722, 8.813], [-5.001, 1.444, 8.813], [-6.251, 3.609, 8.813], [-2.5, 1.444, 8.813], [-3.751, 3.609, 8.813], [-0.0, 1.444, 8.813], [-1.25, 3.609, 8.813], [-21.254, 0.722, 8.813], [-18.754, 0.722, 8.813], [-20.004, -1.444, 8.813], [-16.253, 0.722, 8.813], [-17.504, -1.444, 8.813], [-13.753, 0.722, 8.813], [-15.003, 2.887, 8.813], [-11.252, 0.722, 8.813], [-12.502, 2.887, 8.813], [-8.752, 0.722, 8.813], [-10.002, 2.887, 8.813], [-6.251, 0.722, 8.813], [-7.502, 2.887, 8.813], [-3.751, 0.722, 8.813], [-5.001, 2.887, 8.813], [-1.25, 0.722, 8.813], [-2.5, 2.887, 8.813], [-22.504, -1.444, 8.813], [0.0, 2.887, 8.813], [-21.265, 0.72, 12.365], [-18.765, 0.72, 12.363], [-20.015, -1.446, 12.364], [-16.264, 0.72, 12.36], [-17.515, -1.446, 12.361], [-13.764, 0.72, 12.357], [-15.014, 2.886, 12.358], [-11.263, 0.72, 12.356], [-12.514, 2.886, 12.356], [-8.763, 0.72, 12.359], [-10.013, 2.886, 12.357], [-6.262, 0.72, 12.365], [-7.513, 2.885, 12.362], [-3.762, 0.72, 12.368], [-5.012, 2.885, 12.367], [-1.261, 0.72, 12.368], [-2.512, 2.885, 12.368], [-22.516, -1.446, 12.367], [-0.011, 2.885, 12.368], [-22.516, 1.442, 12.367], [-20.016, 1.442, 12.365], [-21.266, -0.724, 12.364], [-17.515, 1.442, 12.359], [-18.765, -0.724, 12.363], [-15.014, 1.442, 12.359], [-16.265, -0.724, 12.36], [-12.514, 1.442, 12.356], [-13.764, -0.724, 12.356], [-10.013, 1.442, 12.356], [-11.264, -0.724, 12.357], [-7.513, 1.442, 12.362], [-8.763, -0.724, 12.359], [-5.012, 1.442, 12.367], [-6.263, 3.607, 12.364], [-2.512, 1.442, 12.368], [-3.762, 3.607, 12.368], [-0.011, 1.442, 12.368], [-1.262, 3.607, 12.367], [-22.513, 1.433, 16.021], [-20.012, 1.433, 16.011], [-21.262, -0.732, 16.015], [-17.512, 1.434, 15.991], [-18.762, -0.732, 15.999], [-15.012, 1.434, 15.981], [-16.262, -0.732, 15.986], [-12.512, 1.434, 15.984], [-13.763, -0.732, 15.979], [-10.014, 1.433, 15.998], [-11.262, -0.732, 15.991], [-7.512, 1.434, 16.008], [-8.762, -0.732, 16.002], [-5.011, 1.435, 16.013], [-6.262, 3.599, 16.011], [-2.51, 1.434, 16.024], [-3.761, 3.599, 16.017], [-0.009, 1.433, 16.023], [-1.259, 3.6, 16.022], [-21.262, 0.712, 16.018], [-18.762, 0.711, 16.002], [-20.011, -1.454, 16.001], [-16.261, 0.711, 15.979], [-17.512, -1.453, 15.985], [-13.762, 0.713, 15.973], [-15.013, 2.877, 15.984], [-11.263, 0.711, 15.995], [-12.512, 2.878, 15.98], [-8.762, 0.712, 16.006], [-10.012, 2.878, 15.989], [-6.262, 0.712, 16.002], [-7.513, 2.877, 16.008], [-3.761, 0.712, 16.017], [-5.011, 2.879, 16.018], [-1.26, 0.713, 16.029], [-2.51, 2.878, 16.015], [-22.514, -1.455, 16.015], [-0.008, 2.877, 16.018], [-21.149, 3.209, 19.695], [-17.189, 1.394, 19.682], [-13.221, 3.917, 19.685], [-9.25, 2.125, 19.684], [-5.289, 4.641, 19.703], [-25.098, 0.679, 19.711], [-22.5, 0.994, 21.336], [-18.547, 3.51, 21.319], [-14.59, 1.7, 21.315], [-10.621, 4.239, 21.313], [-6.659, 2.428, 21.33], [-26.458, 2.795, 21.344], [-24.098, 3.382, 24.089], [-20.139, 1.577, 24.089], [-16.18, 4.104, 24.089], [-12.221, 2.299, 24.089], [-8.262, 4.825, 24.089], [-4.303, 3.021, 24.089], [-21.459, 3.622, 25.702], [-17.5, 1.818, 25.702], [-13.541, 4.344, 25.702], [-9.582, 2.54, 25.702], [-5.622, 5.066, 25.702], [-25.418, 1.096, 25.702], [-22.779, 1.336, 28.1], [-18.82, 3.863, 28.1], [-14.86, 2.058, 28.1], [-10.901, 4.585, 28.1], [-6.942, 2.78, 28.1], [-26.738, 3.141, 28.1], [-24.098, 3.382, 29.713], [-20.139, 1.577, 29.713], [-16.18, 4.104, 29.713], [-12.221, 2.299, 29.713], [-8.262, 4.825, 29.713], [-4.303, 3.021, 29.713]]}, "structure_relaxed_by_DFT": {"cell_angstrom": [[-0.0, 4.331, 0.0], [-23.755, -2.166, 0.0], [0.0, 0.0, 35.213]], "elements": ["B", "B", "B", "B", "B", "B", "B", "B", "B", "B", "B", "B", "B", "B", "B", "B", "B", "B", "B", "N", "N", "N", "N", "N", "N", "N", "N", "N", "N", "N", "N", "N", "N", "N", "N", "N", "N", "N", "B", "B", "B", "B", "B", "B", "B", "B", "B", "B", "B", "B", "B", "B", "B", "B", "B", "B", "B", "N", "N", "N", "N", "N", "N", "N", "N", "N", "N", "N", "N", "N", "N", "N", "N", "N", "N", "N", "B", "B", "B", "B", "B", "B", "B", "B", "B", "B", "B", "B", "B", "B", "B", "B", "B", "B", "B", "N", "N", "N", "N", "N", "N", "N", "N", "N", "N", "N", "N", "N", "N", "N", "N", "N", "N", "N", "B", "B", "B", "B", "B", "B", "B", "B", "B", "B", "B", "B", "B", "B", "B", "B", "B", "B", "B", "N", "N", "N", "N", "N", "N", "N", "N", "N", "N", "N", "N", "N", "N", "N", "N", "N", "N", "N", "Bi", "Bi", "Bi", "Bi", "Bi", "Bi", "Bi", "Bi", "Bi", "Bi", "Bi", "Bi", "Bi", "Bi", "Bi", "Bi", "Bi", "Bi", "Bi", "Bi", "Bi", "Bi", "Bi", "Bi", "Bi", "Bi", "Bi", "Bi", "Bi", "Bi", "Bi", "Bi", "Bi", "Bi", "Bi", "Bi"], "positions_angstrom": [[-21.244, 0.726, 5.502], [-18.744, 0.726, 5.502], [-19.994, -1.439, 5.502], [-16.243, 0.726, 5.502], [-17.493, -1.439, 5.502], [-13.743, 0.726, 5.502], [-14.993, 2.892, 5.502], [-11.242, 0.726, 5.502], [-12.492, 2.892, 5.502], [-8.742, 0.726, 5.502], [-9.992, 2.892, 5.502], [-6.241, 0.726, 5.502], [-7.491, 2.892, 5.502], [-3.741, 0.726, 5.502], [-4.991, 2.892, 5.502], [-1.24, 0.726, 5.502], [-2.49, 2.892, 5.502], [-22.494, -1.439, 5.502], [-23.745, 0.726, 5.502], [-22.494, 1.448, 5.5], [-19.994, 1.448, 5.5], [-21.244, -0.718, 5.5], [-17.493, 1.448, 5.5], [-18.744, -0.718, 5.5], [-14.993, 1.448, 5.5], [-16.243, -0.718, 5.5], [-12.492, 1.448, 5.5], [-13.743, -0.718, 5.5], [-9.992, 1.448, 5.5], [-11.242, -0.718, 5.5], [-7.491, 1.448, 5.5], [-8.742, -0.718, 5.5], [-4.991, 1.448, 5.5], [-6.241, 3.614, 5.5], [-2.49, 1.448, 5.5], [-3.741, 3.614, 5.5], [-23.745, -0.718, 5.5], [-1.24, 3.614, 5.5], [-22.505, 1.444, 8.813], [-20.004, 1.444, 8.813], [-21.254, -0.722, 8.813], [-17.504, 1.444, 8.813], [-18.754, -0.722, 8.813], [-15.003, 1.444, 8.813], [-16.253, -0.722, 8.813], [-12.502, 1.444, 8.813], [-13.753, -0.722, 8.813], [-10.002, 1.444, 8.813], [-11.252, -0.722, 8.813], [-7.502, 1.444, 8.813], [-8.752, -0.722, 8.813], [-5.001, 1.444, 8.813], [-6.251, 3.609, 8.813], [-2.5, 1.444, 8.813], [-3.751, 3.609, 8.813], [0.0, 1.444, 8.813], [-1.25, 3.609, 8.813], [-21.254, 0.722, 8.813], [-18.754, 0.722, 8.813], [-20.004, -1.444, 8.813], [-16.253, 0.722, 8.813], [-17.504, -1.444, 8.813], [-13.753, 0.722, 8.813], [-15.003, 2.887, 8.813], [-11.252, 0.722, 8.813], [-12.502, 2.887, 8.813], [-8.752, 0.722, 8.813], [-10.002, 2.887, 8.813], [-6.251, 0.722, 8.813], [-7.502, 2.887, 8.813], [-3.751, 0.722, 8.813], [-5.001, 2.887, 8.813], [-1.25, 0.722, 8.813], [-2.5, 2.887, 8.813], [-22.504, -1.444, 8.813], [0.0, 2.887, 8.813], [-21.262, 0.72, 12.174], [-18.761, 0.72, 12.171], [-20.011, -1.445, 12.172], [-16.26, 0.72, 12.17], [-17.511, -1.445, 12.171], [-13.76, 0.72, 12.172], [-15.01, 2.886, 12.171], [-11.259, 0.72, 12.171], [-12.51, 2.886, 12.172], [-8.759, 0.72, 12.17], [-10.009, 2.886, 12.171], [-6.258, 0.72, 12.17], [-7.509, 2.886, 12.169], [-3.758, 0.72, 12.173], [-5.008, 2.886, 12.171], [-1.257, 0.72, 12.176], [-2.508, 2.886, 12.175], [-22.512, -1.445, 12.176], [-0.007, 2.886, 12.177], [-22.512, 1.442, 12.176], [-20.011, 1.442, 12.172], [-21.262, -0.724, 12.174], [-17.511, 1.442, 12.17], [-18.761, -0.724, 12.171], [-15.01, 1.442, 12.171], [-16.26, -0.724, 12.171], [-12.51, 1.442, 12.172], [-13.76, -0.724, 12.172], [-10.009, 1.442, 12.171], [-11.26, -0.724, 12.172], [-7.509, 1.442, 12.169], [-8.759, -0.724, 12.17], [-5.008, 1.442, 12.171], [-6.258, 3.608, 12.17], [-2.508, 1.442, 12.175], [-3.758, 3.608, 12.173], [-0.007, 1.442, 12.177], [-1.258, 3.608, 12.176], [-22.52, 1.441, 15.542], [-20.02, 1.44, 15.531], [-21.27, -0.725, 15.538], [-17.52, 1.439, 15.516], [-18.77, -0.726, 15.519], [-15.02, 1.44, 15.525], [-16.27, -0.726, 15.517], [-12.519, 1.442, 15.53], [-13.77, -0.724, 15.53], [-10.019, 1.443, 15.524], [-11.269, -0.723, 15.528], [-7.518, 1.443, 15.523], [-8.768, -0.723, 15.521], [-5.018, 1.443, 15.533], [-6.268, 3.608, 15.53], [-2.517, 1.442, 15.542], [-3.767, 3.608, 15.537], [-0.016, 1.442, 15.544], [-1.266, 3.608, 15.543], [-21.27, 0.719, 15.54], [-18.77, 0.718, 15.525], [-20.02, -1.448, 15.528], [-16.269, 0.718, 15.517], [-17.52, -1.448, 15.502], [-13.769, 0.72, 15.525], [-15.02, 2.884, 15.532], [-11.269, 0.72, 15.535], [-12.519, 2.885, 15.53], [-8.768, 0.721, 15.518], [-10.019, 2.886, 15.517], [-6.268, 0.721, 15.522], [-7.518, 2.886, 15.529], [-3.767, 0.72, 15.539], [-5.018, 2.886, 15.537], [-1.267, 0.72, 15.548], [-2.517, 2.886, 15.536], [-22.521, -1.446, 15.541], [-0.016, 2.885, 15.542], [-21.181, 3.321, 19.232], [-17.229, 1.561, 19.261], [-13.275, 4.035, 19.23], [-9.314, 2.211, 19.241], [-5.353, 4.747, 19.236], [-25.15, 0.787, 19.234], [-22.562, 1.112, 20.871], [-18.611, 3.678, 20.892], [-14.633, 1.831, 20.885], [-10.692, 4.337, 20.877], [-6.727, 2.538, 20.879], [-26.524, 2.908, 20.877], [-24.054, 3.313, 23.494], [-20.095, 1.509, 23.494], [-16.136, 4.035, 23.494], [-12.177, 2.231, 23.494], [-8.218, 4.757, 23.494], [-4.258, 2.952, 23.494], [-21.415, 3.554, 25.107], [-17.456, 1.749, 25.107], [-13.496, 4.276, 25.107], [-9.537, 2.471, 25.107], [-5.578, 4.998, 25.107], [-25.374, 1.028, 25.107], [-22.734, 1.268, 27.506], [-18.775, 3.795, 27.506], [-14.816, 1.99, 27.506], [-10.857, 4.516, 27.506], [-6.898, 2.712, 27.506], [-26.694, 3.073, 27.506], [-24.054, 3.313, 29.118], [-20.095, 1.509, 29.118], [-16.136, 4.035, 29.118], [-12.177, 2.231, 29.118], [-8.218, 4.757, 29.118], [-4.258, 2.952, 29.118]]}, "run_times": ["search of a film's placings with PET-MAD (188 atoms): 162 s on 16 vCPUs (AMD EPYC).", "r²SCAN+rVV10 relaxation of a slab, 5 runs (36 to 188 atoms): 49 to 967 s each on 16 vCPUs (AMD EPYC, Intel Xeon).", "r²SCAN+rVV10 levels of a slab (188 atoms): 88 s on 16 vCPUs (AMD EPYC)."]}